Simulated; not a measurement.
{"formula": "HfFe6Zn6", "space_group": "Immm", "property": "magnetic ground state among collinear orders", "method": {"name": "r²SCAN", "program": "dft", "known_error": "On metals of V to Ni other than oxides and halides in our tests, it told rightly whether a magnet has a net moment or is an antiferromagnet in 82 of 96, made strong magnets' net moments 14% too large on average, and gave moments to 13 of 22 that have no magnetic order. Its competing phases and elements may have used any of our builds. Put on one zero, their energies agreed within 0.13 meV per atom in nine of ten, but about one magnetic run in fifty ended in another state."}, "notes": ["The moments are spins alone, and a site's is that within a sphere whose radius is about 0.4 of its atom's shortest bond.", "A label such as Fe1 counts that element's sites, in the structure's order.", "The values with spin–orbit coupling rest on a further run, with no atom moved and the spins started along c. All the others leave it out.", "Moments that are too large can reverse the polarisation's sign, as they do in iron.", "r²SCAN puts the magnetic metals Cr, Fe and Co too low in energy beside many of their compounds, so one that has been made can seem unstable, most of all where that element is among its competing phases.", "In our tests r²SCAN made most magnetic metals' net moments too large, a few by over half. A weak moment can be several times too large, and even a large one may not be real."], "caution": "Some of these results are doubtful; see the notes after them.", "structure": {"cell": {"a": 4.838, "b": 8.503, "c": 8.56}, "sites": [["Hf", "2a", 0, 0, 0], ["Fe", "4j", 0.5, 0, 0.2148], ["Fe", "8k", 0.25, 0.25, 0.25], ["Zn", "4g", 0, 0.3489, 0], ["Zn", "4h", 0, 0.2921, 0.5], ["Zn", "4i", 0, 0, 0.3384]], "relaxed_in": "r²SCAN", "starting_structure": "a calculated one from the Alexandria database"}, "values": {"magnetic_order": "ferromagnetic", "kind_of_order_is_decided_in_this_method": true, "net_moment_μB_per_formula_unit": 13.09, "magnetisation_T": 0.87, "site_moments_μB": {"Hf": -0.49, "Fe1": 2.66, "Fe2": 2.48, "Zn1": -0.06, "Zn2": -0.07, "Zn3": -0.06}, "spin_polarisation_at_fermi_level_percent": -37, "with_spin_orbit": {"sizes_of_spin_moments_μB": {"Hf": 0.49, "Fe": {"from": 2.48, "to": 2.66}}, "net_spin_moment_μB_per_formula_unit": 13.11}, "without_it_on_the_same_k_points": {"sizes_of_spin_moments_μB": {"Hf": 0.5, "Fe": {"from": 2.48, "to": 2.66}}, "net_spin_moment_μB_per_formula_unit": 13.11}, "list_of_orders": [{"order": "parallel spins", "energy_meV_per_magnetic_atom": 0}, {"order": "spins opposed in none of the Fe2–Fe2 pairs at 2.42 Å, none of the Fe1–Fe2 pairs at 2.46 Å and half of the Fe1–Fe1 pairs at 3.68 Å", "energy_meV_per_magnetic_atom": 8.2}, {"order": "spins opposed in none of the Fe2–Fe2 pairs at 2.42 Å, none of the Fe1–Fe2 pairs at 2.46 Å and all of the Fe1–Fe1 pairs at 3.68 Å", "energy_meV_per_magnetic_atom": 17.5}, {"order": "spins opposed in all of the Fe2–Fe2 pairs at 2.42 Å, half of the Fe1–Fe2 pairs at 2.46 Å and none of the Fe1–Fe1 pairs at 3.68 Å", "energy_meV_per_magnetic_atom": 237}]}, "ground_state": {"method": "r²SCAN", "program": "dft", "energy_above_hull_meV_per_atom": 96}, "notes_on_the_results": {"notes": ["By their coarse meshes of k-points, the list's energies can be several meV off.", "The polarisation is averaged over about 0.1 eV, and is negative since it favours the minority spin.", "The opposed moments on Hf are too small to count in the order's name, and over 0.5 μB they would make it ferrimagnetic.", "This is the lowest state found from 16 collinear starts. The list's distances and energies, per Fe, are from rougher runs with fewer k-points, on the structure relaxed from parallel spins. With the two compared states relaxed and with the full k-points, the best other state of short period (spins opposed in none of the Fe2–Fe2 pairs at 2.42 Å, none of Fe1–Fe2 at 2.46 Å and all of Fe1–Fe1 at 3.68 Å) lies 13.1 meV per Fe higher. An order that turns over less often, as with two layers up and two down, or unevenly, as with one spin in four, lies closer to parallel spins, at +7.4 meV per Fe with the full k-points, but isn't counted as the best other state. The list leaves out further states, from +101 up."]}}